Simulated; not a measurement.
{"formula": "PbIr4S8", "space_group": "C2", "property": "spin–orbit splittings at the band edges", "method": {"name": "r²SCAN with spin–orbit coupling", "program": "dft", "known_error": "In our tests on 11 semiconductors with no atom heavier than tellurium, r²SCAN's split-off energies were typically 5% under the measured ones (in Carrier and Wei, arXiv:cond-mat/0403409), while its gaps are usually too narrow, and its spin splittings have had only one test against measurement (Sakano et al., arXiv:1205.3005)."}, "notes": ["The bands, and so the gap, were made self-consistent with spin–orbit coupling, with no atom moved.", "The remaining notes are on the crystal's structure and ground state.", "The crystal's structure is within 0.1 Å of space group C2/m.", "Without spin–orbit coupling, the gap in r²SCAN of a compound of Pb, Bi or Po can be far wider than the real one, as it is in PbTe and Bi₂Te₃."], "structure": {"cell": {"a": 15.302, "b": 3.587, "c": 10.597, "beta": 125.75}, "sites": [["Pb", "2a", 0, 0, 0], ["Ir", "4c", 0.1318, 0.5135, 0.4603], ["Ir", "4c", 0.1554, 0.0137, 0.8226], ["S", "4c", 0.0394, 0.5136, 0.7753], ["S", "4c", 0.0961, 0.0135, 0.5658], ["S", "4c", 0.1747, 0.0135, 0.3543], ["S", "4c", 0.2193, 0.0137, 0.0884]], "relaxed_in": "r²SCAN", "starting_structure": "a guess, made by putting other elements into another crystal's structure, and relaxing or resizing it with learned potentials"}, "values": {"r²SCAN_gap_without_the_coupling_eV": 0.1, "r²SCAN_gap_with_the_coupling_eV": 0.0}, "ground_state": {"method": "r²SCAN", "program": "dft", "energy_above_hull_meV_per_atom": 0, "magnetic_order": "none"}, "notes_on_the_results": {"notes": ["With the coupling any gap is under 0.05 eV in this functional, so there are no band edges to tell of.", "HSE06 with the coupling keeps a gap, of 0.40 eV.", "The remaining notes are on the crystal's structure and ground state.", "Spin–orbit coupling takes the ground state's density of states at the Fermi level from 0.00 to 0.11 per eV per atom."]}, "run_times": {"this_property": ["r²SCAN+SOC single point with band energies (13 atoms, 81 k-points, with a search for the band edges over many further k-points): 99 s on 16 vCPUs (Intel Xeon)."]}}